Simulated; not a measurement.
{"conductor": "Ru (hcp)", "grain_boundary": "asymmetric 77° boundary (9 -5 -4 -3)/(-3 8 -5 -7)", "guest": "O", "series": ["One O atom in each repeat of the asymmetric 77° boundary (9 -5 -4 -3)/(-3 8 -5 -7) of Ru (hcp)"], "method_of_the_energies": "Plane-wave PAW DFT in our DFT code, at 0 K, without vibrations or spin–orbit coupling. The periodic cell has 204 atoms, and two boundaries about 15 Å apart, which an inversion makes alike. r²SCAN relaxed its atoms (to 0.015 eV/Å, on a coarser mesh, and without the program's test for saddles) and its third vector. The energies are single points on a mesh of 24 k-points in the whole zone, in a single layer along the normal, with a Gaussian smearing of 0.15 eV extrapolated to none, and with the search for lower electronic states on. Those in PBEsol and RPBE are on r²SCAN's structures, scaled evenly to each method's own bulk volume. The plane waves fade out smoothly around 540 eV in r²SCAN, 510 eV in PBEsol and 510 eV in RPBE. The segregation energy is the cost of moving the guest to the boundary from the perfect crystal, so a negative one favours the boundary. In the perfect crystal the guest has the lowest of 3 forms that r²SCAN relaxed, in holes that a learned potential proposed or in an atom's place. That cell is fixed, and has 144 sites and 66 k-points. Any of the host's atoms that are gained or lost count at the bulk's energy. The clean boundary has the same cutoffs and k-points.", "method_of_the_resistance": "Landauer transmission at zero bias between two semi-infinite perfect crystals, from plane-wave PAW DFT in our DFT code, in r²SCAN, PBEsol and LAK (the meta-GGA of Lebeda, Aschebrock and Kümmel), all on one structure. The junction's potential comes from a slab of 306 atoms, with about 15 Å or more of each crystal, k-points that span 38 Å or more, a Gaussian smearing of 0.1 eV and no search for lower electronic states. Each crystal's potential comes from a bulk run of its own. The plane waves fade out smoothly around 540 eV in r²SCAN, 510 eV in PBEsol and 570 eV in LAK. The conductance per area, G, is averaged over the electrons' energies at 300 K, with the atoms at rest, and is summed over 62 inequivalent k-points in r²SCAN, on a fixed mesh of 12×10. With G₁ and G₂ the perfect crystals' ballistic conductances, the specific resistance is 1/G − (1/G₁ + 1/G₂)/2, a formula that takes the arriving electrons' directions to be randomised. 1 fΩ m² is 10⁻¹⁵ Ω m². The junction is one boundary of the periodic cell, cut midway to the next on each side, and not relaxed again. The program's second, refined self-consistent run was left out.", "structure_found_by": "The clean boundary is the lowest that r²SCAN relaxed after a search on learned potentials. The learned potential PET-MAD relaxed one O atom in each of 128 of the boundary's holes, which gave 116 unlike sites that lie within 4 Å of its plane and beside a disturbed atom. This series takes that potential's three lowest, and others spread evenly over its ranks. This one was number 1 from the lowest, and r²SCAN relaxed it, with no annealing. The guests repeat with the cell.", "tests": "For three lone O and C atoms at such boundaries in Ru and Cu, finer meshes at the boundary changed the segregation energy by at most 0.025 eV (2.5%). A finer sum over k-points, with 15 Å of each crystal in place of 11, changed the added resistance by at most 3% of itself. Thicker grains weren't tested with a guest. Without one, grains about 1.7 times as thick changed the resistance by 7% in MoSi2, by 4% in Cu and by under 2% in seven other conductors. On 15 ordered grain boundaries in 11 conductors, 25 Å of each crystal in the slab changed the resistance by at most 0.5%. As a second code, SIESTA with TBtrans repeated 21 of our smaller general boundaries and faults in PBEsol, on the same structures and by the same formula. Of those, 9 had guests, and all were drawn at random. Our DFT code's whole resistance differed from SIESTA's by a median 0.9%, and by at most 19%.", "lab_check": "We found no usable measurement of what a known amount of an impurity adds to a boundary's resistance. On elemental metals' clean boundaries this method missed its lab check, as in earlier studies, since real polycrystals resisted up to several times as much. These energies haven't been compared with measurements.", "geometry": {"chosen": "At random, from the boundaries with unlike planes on the two sides that fit a small periodic cell, are turned by over 15° and lie over 10° from a symmetric one. It stands for a general boundary, but isn't a draw from a real film's.", "lower grain": {"plane": "(9 -5 -4 -3)", "along_x": "[-1 -4 5 -3]"}, "upper grain": {"plane": "(-3 8 -5 -7)", "along_x": "[-4 -1 5 -3]"}, "disorientation_deg": 77, "that_smallest_equivalent_rotation's_axis_from_the_boundary's_normal_deg": 36, "largest_strain_of_either_grain_in_the_plane_percent": 0.14, "r²SCAN_lattice_constants_A": [2.704, 2.704, 4.262]}, "guests_per_nm2": 1.09, "segregation_energy_eV": {"r²SCAN": -2.23, "PBEsol": -2.33, "RPBE": -2.14}, "second_code": {"about": "The segregation energy in eV, from r²SCAN single points without spin in both programs, on the same structures and the same coarser k-points. VASP's cutoff is 600 eV.", "our DFT code": -2.203, "VASP": -2.204, "difference_percent": 0.0}, "resistance": {"r²SCAN": {"specific_resistance_fOhm_m2": 0.743, "conductance_per_fOhm_m2": 0.7294, "perfect_crystal's_ballistic_conductance_per_fOhm_m2": {"lower grain": 1.53, "upper grain": 1.66}, "percent_of_channels_reflected": {"lower grain": 52.4, "upper grain": 56.0}, "percent_that_must_reflect_for_want_of_a_channel_at_the_same_wavevector_of_this_cell": {"lower grain": 1.0, "upper grain": 8.0}, "change_in_the_resistance_on_every_other_k_point_percent": -1.4}, "PBEsol": {"specific_resistance_fOhm_m2": 0.742, "conductance_per_fOhm_m2": 0.728, "perfect_crystal's_ballistic_conductance_per_fOhm_m2": {"lower grain": 1.53, "upper grain": 1.65}, "percent_of_channels_reflected": {"lower grain": 52.3, "upper grain": 55.8}, "percent_that_must_reflect_for_want_of_a_channel_at_the_same_wavevector_of_this_cell": {"lower grain": 1.0, "upper grain": 8.0}, "change_in_the_resistance_on_every_other_k_point_percent": -1.4}, "LAK": {"specific_resistance_fOhm_m2": 0.752, "conductance_per_fOhm_m2": 0.7249, "perfect_crystal's_ballistic_conductance_per_fOhm_m2": {"lower grain": 1.53, "upper grain": 1.66}, "percent_of_channels_reflected": {"lower grain": 52.7, "upper grain": 56.3}, "percent_that_must_reflect_for_want_of_a_channel_at_the_same_wavevector_of_this_cell": {"lower grain": 1.0, "upper grain": 9.0}, "change_in_the_resistance_on_every_other_k_point_percent": -1.1}}, "its_range_across_methods_as_percent_of_their_mean": 1.3, "resistivity_that_one_such_boundary_across_a_line_every_10_nm_would_add_uOhm_cm": {"r²SCAN": 7.43, "PBEsol": 7.42, "LAK": 7.52}, "the_clean_boundary": {"r²SCAN_energy_J_m2": 1.85, "specific_resistance_fOhm_m2": {"r²SCAN": 0.704, "PBEsol": 0.706, "LAK": 0.713}}, "added_resistance": {"fOhm_m2": {"r²SCAN": 0.039, "PBEsol": 0.036, "LAK": 0.04}, "as_percent_of_the_clean": {"r²SCAN": 5.5, "PBEsol": 5.2, "LAK": 5.6}, "agreement": "Every method has the resistance rise.", "fOhm_m2_on_every_other_k_point": {"r²SCAN": 0.036, "PBEsol": 0.033, "LAK": 0.038}}, "the_boundary": {"about": "In r²SCAN, against the perfect crystal with as many atoms. An atom is disturbed if its dozen or so nearest neighbours lie, as a root mean square, over 0.26 Å from their places on either side. Those counts, the distances and the holes are of the host's atoms alone. A guest's neighbours reach to 1.25 times its shortest bond to another element, allowing for the atoms' sizes.", "guests": [{"height_over_the_boundary's_plane_A": 0.2, "neighbours_A": [["Ru", 2.04], ["Ru", 2.07], ["Ru", 2.09], ["Ru", 2.26]], "Voronoi_volume_A3": 13.0, "Bader_charge_e": -0.99}], "the_guest_in_the_bulk": {"sort": "an added atom", "neighbours_A": [["Ru", 1.88], ["Ru", 1.91], ["Ru", 1.91], ["Ru", 1.91]], "Voronoi_volume_A3": 9.9, "Bader_charge_e": -0.98}, "farthest_that_a_host_atom_moved_A": 1.02, "with_the_guests": {"repeat's_area_A2": 92.0, "excess_volume_A3_per_A2": 0.32, "disturbed_atoms_per_nm2": 32.6, "thickness_of_their_layer_A": 4.9, "change_in_pairs_within_3.24_A_per_nm2": {"Ru–Ru": -19.6}, "shortest_distances_A": {"Ru–Ru": {"here": 2.34, "in_the_bulk": 2.64}}, "roomiest_hole's_distance_to_its_atoms_A": {"here": 2.26, "in_the_bulk": 1.89}}, "clean": {"repeat's_area_A2": 92.0, "excess_volume_A3_per_A2": 0.25, "disturbed_atoms_per_nm2": 32.6, "thickness_of_their_layer_A": 5.1, "change_in_pairs_within_3.24_A_per_nm2": {"Ru–Ru": -18.5}, "shortest_distances_A": {"Ru–Ru": {"here": 2.28, "in_the_bulk": 2.64}}, "roomiest_hole's_distance_to_its_atoms_A": {"here": 2.13, "in_the_bulk": 1.89}}}, "structure": {"repeat_in_the_plane_A": [[8.3278, 0.0, 0.0], [-1.3171, 11.0508, 0.0]], "lower_crystal": {"fills_the_heights_below_A": 0.0, "vectors_A": [[8.3278, 0.0, 0.0], [-1.3171, 11.0508, 0.0], [3.945, -2.4985, 0.2934]], "atoms_A": [["Ru", 4.272, 11.716, -1.051], ["Ru", 3.614, 9.329, -0.122]]}, "atoms_between_A": [["Ru", 3.399, 1.718, 0.138], ["Ru", -0.767, 6.834, 0.151], ["Ru", 6.023, 10.277, 0.4], ["Ru", 3.179, 4.327, 0.467], ["Ru", 1.643, 7.784, 0.695], ["Ru", 7.12, 1.829, 0.763], ["Ru", 5.584, 5.267, 0.992], ["Ru", 1.419, 10.392, 1.056], ["Ru", 1.205, 2.77, 1.308], ["Ru", 5.37, 7.881, 1.316], ["Ru", 5.147, 0.276, 1.6], ["Ru", 0.989, 5.381, 1.635], ["Ru", -0.549, 8.833, 1.874], ["Ru", 4.936, 2.885, 1.949], ["Ru", 3.389, 6.329, 2.185], ["Ru", 0.555, 0.4, 2.247], ["Ru", 7.349, 3.824, 2.504], ["Ru", 3.155, 8.939, 2.514], ["Ru", 7.113, 6.448, 2.748], ["Ru", 2.963, 1.346, 2.818], ["Ru", 5.582, 9.895, 3.02], ["Ru", 2.735, 3.948, 3.095], ["Ru", 1.185, 7.395, 3.356], ["Ru", 6.709, 1.468, 3.393], ["Ru", 5.128, 4.856, 3.649], ["Ru", 0.997, 10.017, 3.685], ["Ru", 4.926, 7.475, 3.955], ["Ru", 0.795, 2.359, 3.996], ["Ru", 3.402, 10.972, 4.179], ["Ru", 0.593, 4.962, 4.306], ["Ru", 7.289, 8.478, 4.475], ["Ru", 4.576, 2.482, 4.668], ["Ru", 2.929, 5.976, 4.827], ["Ru", 0.141, 0.014, 4.878], ["Ru", 2.691, 8.569, 5.118], ["Ru", 6.946, 3.476, 5.175], ["Ru", 6.704, 6.027, 5.25], ["Ru", 5.056, 9.51, 5.5], ["Ru", 2.559, 0.914, 5.508], ["Ru", 2.369, 3.533, 5.669], ["Ru", 0.732, 7.021, 5.941], ["Ru", 6.364, 1.11, 5.975], ["Ru", 0.404, 9.605, 6.26], ["Ru", 4.818, 4.581, 6.333], ["Ru", 4.336, 7.159, 6.592], ["Ru", 0.499, 2.026, 6.712], ["O", 2.098, 10.516, 7.02], ["Ru", 0.227, 4.659, 7.029], ["Ru", 6.171, 9.001, 7.527], ["Ru", 6.697, 6.422, 7.556], ["Ru", 4.626, 2.255, 7.592], ["Ru", 4.021, 10.657, 7.678], ["Ru", 2.151, 6.581, 7.965], ["Ru", 2.708, 4.007, 8.0], ["Ru", -0.618, 10.84, 8.291], ["Ru", 0.114, 8.208, 8.338], ["Ru", 7.024, 1.475, 8.484], ["Ru", 6.434, 4.024, 8.505], ["Ru", 4.464, 5.785, 8.808], ["Ru", 3.856, 8.324, 8.866], ["Ru", 1.824, 10.134, 9.055], ["Ru", 2.482, 1.649, 9.078], ["Ru", 0.493, 3.337, 9.327], ["Ru", -0.094, 5.878, 9.476], ["Ru", 5.579, 10.257, 9.737], ["Ru", 6.253, 7.674, 9.771], ["Ru", 4.882, 0.924, 9.985], ["Ru", 4.254, 3.457, 10.023], ["Ru", 2.289, 5.226, 10.288], ["Ru", 1.664, 7.785, 10.322], ["Ru", -0.338, 9.523, 10.596], ["Ru", 0.307, 1.034, 10.608], ["Ru", 6.652, 2.758, 10.835], ["Ru", 6.024, 5.289, 10.887], ["Ru", 4.052, 7.068, 11.16], ["Ru", 3.365, 9.644, 11.198], ["Ru", 2.713, 0.327, 11.398], ["Ru", 2.061, 2.867, 11.449], ["Ru", 0.097, 4.612, 11.736], ["Ru", -0.555, 7.191, 11.811], ["Ru", 5.79, 8.932, 12.06], ["Ru", 6.443, 0.446, 12.09], ["Ru", 4.471, 2.187, 12.321], ["Ru", 3.817, 4.743, 12.372], ["Ru", 1.851, 6.486, 12.625], ["Ru", 1.193, 9.054, 12.673], ["Ru", -0.792, 10.802, 12.912], ["Ru", -0.129, 2.292, 12.954], ["Ru", 6.227, 4.038, 13.198], ["Ru", 5.574, 6.592, 13.254], ["Ru", 3.596, 8.345, 13.496], ["Ru", 2.936, 10.905, 13.529], ["Ru", 2.279, 1.6, 13.781], ["Ru", 1.623, 4.156, 13.832], ["Ru", -0.347, 5.898, 14.086], ["Ru", -1.006, 8.465, 14.14], ["Ru", 5.349, 10.209, 14.384], ["Ru", 6.005, 1.713, 14.429], ["Ru", 4.034, 3.457, 14.671], ["Ru", 3.376, 6.017, 14.72], ["Ru", 1.4, 7.767, 14.966], ["Ru", 0.741, 10.323, 15.01]], "upper_crystal": {"fills_the_heights_above_A": 15.134, "vectors_A": [[-8.3278, 0.0, 0.0], [1.3171, -11.0508, 0.0], [-2.6312, 4.303, 0.2932]], "atoms_A": [["Ru", 0.744, 10.321, 15.012], ["Ru", -0.787, 10.793, 12.91]]}}, "run_times": ["relaxations of the guest in the boundary's holes, on the learned potential PET-MAD (204 atoms): 318 s on 32 vCPUs (Intel Xeon).", "r²SCAN relaxation of the boundary with its guest, in our DFT code (204 atoms): 28 s on one H200.", "r²SCAN single points of the grains' perfect crystals, in our DFT code, 2 runs (2 atoms): 6 to 12 s each on one H200.", "r²SCAN relaxation of the clean boundary, in our DFT code (202 atoms): 14 s on one H200.", "relaxations of the guest in the perfect crystal's holes, on the learned potential PET-MAD (145 atoms): 95 s on 16 vCPUs (Intel Xeon).", "r²SCAN relaxation of the guest in the perfect crystal, in our DFT code, 3 runs (144 to 145 atoms): 184 to 344 s each on 16 vCPUs (AMD EPYC).", "r²SCAN single point of the perfect supercell, in our DFT code (144 atoms): 56 s on 16 vCPUs (AMD EPYC).", "r²SCAN single point of the guest in the perfect crystal, in our DFT code (145 atoms): 90 s on one H200.", "r²SCAN single point of the perfect supercell, in our DFT code (144 atoms): 72 s on one H200.", "PBEsol relaxation of the bulk, in our DFT code (2 atoms): 8 s on 16 vCPUs (AMD EPYC).", "PBEsol single point of the guest in the perfect crystal, in our DFT code (145 atoms): 56 s on one H200.", "PBEsol single point of the perfect supercell, in our DFT code (144 atoms): 40 s on one H200.", "RPBE relaxation of the bulk, in our DFT code (2 atoms): 9 s on 16 vCPUs (AMD EPYC).", "RPBE single point of the guest in the perfect crystal, in our DFT code (145 atoms): 57 s on one H200.", "RPBE single point of the perfect supercell, in our DFT code (144 atoms): 44 s on one H200.", "r²SCAN single point of the bicrystal with its guests, in our DFT code (204 atoms): 87 s on one H200.", "PBEsol single point of the bicrystal with its guests, in our DFT code (204 atoms): 38 s on one H200.", "PBEsol single points of the grains' perfect crystals, in our DFT code (2 atoms): 9 s on one H200.", "RPBE single point of the bicrystal with its guests, in our DFT code (204 atoms): 49 s on one H200.", "RPBE single points of the grains' perfect crystals, in our DFT code (2 atoms): 10 s on one H200.", "r²SCAN single point of the bicrystal, in our DFT code (202 atoms): 90 s on one H100.", "PBEsol single point of the bicrystal, in our DFT code (202 atoms): 56 s on one H200.", "RPBE single point of the bicrystal, in our DFT code (202 atoms): 45 s on one H200.", "r²SCAN transmission in our DFT code, 2 runs (305 to 306 atoms): 259 to 261 s each on one H200.", "PBEsol transmission in our DFT code, 2 runs (305 to 306 atoms): 231 to 235 s each on one H200.", "LAK transmission in our DFT code, 2 runs (305 to 306 atoms): 287 to 306 s each on one H200.", "r²SCAN relaxation of the boundary with its guests taken out again, in our DFT code (202 atoms): 21 s on one H200."]}